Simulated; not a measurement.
{"formula": "GdIBr", "space_group": "Pm", "property": "effective masses", "method": {"name": "r²SCAN+rVV10 without spin–orbit coupling or phonons, as the bare bands' conductivity masses, averaged over each edge's carriers at 300 K", "program": "The DFT code and BoltzTraP2 26.3.1", "known_error": "We have no test on magnets or on bands as narrow as its holes', whose masses depend strongly on the functional, and whose real carriers often hop as small polarons."}, "notes": ["The layers lie in the ab plane.", "A carrier's mass is the harmonic mean over directions.", "The distance to the next band is the least at one k-point, among the states within 0.1 eV of the edge.", "Spin–orbit coupling on its heavy atoms can change the masses markedly.", "The moments are held in their order, which a real crystal may have lost at 300 K. Another order, even of nearly the same energy, can halve or double a heavy mass.", "Values are capped at 50 mₑ. A heavier mass is only rough, and the interpolation's noise can make it far too light.", "The remaining notes are on the crystal's structure and ground state.", "r²SCAN+rVV10 can choose the wrong magnetic order, or give one to a crystal that really has none."], "caution": "The crystal's structure or ground state is in some doubt; see the notes after the results.", "values": {"electron_mass_mₑ": 1.2, "electron_masses_by_direction_mₑ": {"along b": 0.43, "along [10−1]": 4.8, "along [101]": "over 50"}, "electron_mass_within_layers_mₑ": 0.82, "electron_density_of_states_mass_mₑ": 3.7, "effective_density_of_conduction_states_at_300_K_per_cm3": 1.8e+20, "distance_to_the_next_conduction_band_of_its_spin_eV": 0.06, "hole_mass_mₑ": 5.7, "hole_masses_by_direction_mₑ": {"along b": 3.5, "at 3° from [101]": 5.2, "along [10−1]": 18}, "hole_mass_within_layers_mₑ": 4.9, "hole_density_of_states_mass_mₑ": 7.2, "effective_density_of_valence_states_at_300_K_per_cm3": 4.8e+20, "distance_to_the_next_valence_band_of_its_spin_eV": 0.1}, "structure": {"cell": {"a": 7.055, "b": 3.988, "c": 7.286, "beta": 91.83}, "sites": [["Gd", "1a", 0, 0, 0], ["Gd", "1b", 0.4154, 0.5, 0.0054], ["I", "1a", 0.3076, 0, 0.3145], ["I", "1b", 0.7943, 0.5, 0.2549], ["Br", "1a", 0.6234, 0, 0.7892], ["Br", "1b", 0.1019, 0.5, 0.7237]], "relaxed_in": "r²SCAN+rVV10", "starting_structure": "a calculated one from the Alexandria database"}, "ground_state": {"method": "r²SCAN+rVV10", "program": "dft", "energy_above_hull_meV_per_atom": 53, "magnetic_order": "antiferromagnetic"}, "notes_on_the_results": {"notes": ["Electrons: 0.43 mₑ along b, 4.80 along [10−1] and 53 along [101], with a harmonic mean of 1.18. Within the layers the mass runs from 0.43 mₑ along b to 8.64 along a, with a harmonic mean of 0.82. Their density-of-states mass, with all bands and valleys, is 3.70 mₑ. At the edge's own wavevector, the next band of its spin lies 0.22 eV higher. Among the states within 0.1 eV of the edge, that vertical distance falls to about 0.06 eV.", "The magnetic cell is twice as large as the crystal's primitive cell. That folds the bands, so the next band can be the same one, brought from another wavevector.", "The remaining notes are on the crystal's structure and ground state.", "The crystal's relaxation began in space group P3m1 with 3 atoms in the primitive cell, and didn't keep that symmetry.", "At its size, the gap in r²SCAN+rVV10 is typically 20 to 40% too narrow, by our tests, and can be under half the real one."]}, "run_times": {"this_property": ["r²SCAN+rVV10 single point with band energies, 7 runs (12 atoms, 96 k-points, spin-polarised): from 14 s (bands at 40 k-points) to 2.1 min (bands at 320 k-points) on 16 vCPUs, summing to 8.2 min.", "BoltzTraP2, band interpolation and Boltzmann transport (12 atoms, 30 bands, 732 irreducible k-points): 28 s on 4 vCPUs (Intel Xeon).", "Together these used 2.2 vCPU-hours."]}}